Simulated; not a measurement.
{"formula": "ScTaO4", "space_group": "P2/c", "property": "point defect", "of": {"defect": "Ta vacancy"}, "method": {"name": "HSE06 supercell at one k-point, with the atoms relaxed from where r²SCAN left them after a search in PBEsol, and corrected for its size, with r²SCAN's changes of energy in a larger supercell of 240 atoms", "program": "VASP 6.6.1, with our DFT code for the band gap and the permittivities, and pydefect 0.10.1 for the correction", "known_error": "This sort of defect wasn't checked systematically, but donors' levels deeper than 0.1 eV were 0.3 eV from measured ones on average, and anion vacancies' 0.5 eV; those tests had no larger supercell and no relaxation in the hybrid."}, "notes": ["Charges from +3 to −5 were calculated, in a supercell of 96 atoms whose images lie 11.2 Å apart. There, at one mean-value k-point, away from Γ, VASP relaxed 83 defect structures with PBEsol, and then, with r²SCAN, the best at each charge that the defect held. A relaxation stops, often at its first step in the second functional, once it is predicted to gain under 4 meV more in the first or 8 meV in the second, and that gain is counted. One that runs out of steps may have up to 50 meV left. The size correction (after Kumagai and Oba) uses a static permittivity of 19 to 28 by axis.", "Each charge's spin was chosen at a k-point that splits degenerate levels, and in PBEsol unless another came close there, so a higher one may be the true one. Only the nearest neighbours are listed, so longer bonds may be left out.", "The remaining notes are on the crystal's structure and ground state.", "In a wide-gap oxide of Ti, V, Nb, Ta, Mo or W, the gap in r²SCAN is typically 0 to 15% below the measured edge of absorption, by our tests."], "caution": "Some of these results are doubtful; see the notes after them.", "structure": {"cell": {"a": 4.806, "b": 5.69, "c": 5.111, "beta": 91.41}, "sites": [["Sc", "2e", 0, 0.177, 0.25], ["Ta", "2f", 0.5, 0.6777, 0.25], ["O", "4g", 0.2358, 0.1159, 0.5944], ["O", "4g", 0.2824, 0.3932, 0.0646]], "relaxed_in": "r²SCAN", "starting_structure": "a calculated one from the Materials Project"}, "values": {"host_band_gap_eV": 5.82, "stable_charges": null, "transition_levels": [{"charges": "+3/+2", "above_valence_band_eV": null, "below_conduction_band_eV": null}, {"charges": "+2/0", "above_valence_band_eV": null, "below_conduction_band_eV": null}, {"charges": "0/-1", "above_valence_band_eV": 2.23, "below_conduction_band_eV": 3.59}, {"charges": "-1/-2", "above_valence_band_eV": 2.46, "below_conduction_band_eV": 3.36}, {"charges": "-2/-5", "above_valence_band_eV": 2.72, "below_conduction_band_eV": 3.1}]}, "ground_state": {"method": "r²SCAN", "program": "our DFT code", "energy_above_hull_meV_per_atom": 0, "magnetic_order": "none"}, "notes_on_the_results": {"notes": ["VASP then relaxed the perfect cell and nine of the defect's structures in HSE06, on the same lattice. The perfect cell's atoms moved by up to 0.01 Å, which gained 0.06 eV, and the defect's structures were given the same moves beforehand. The valence-band top is the perfect cell's highest level, moved by r²SCAN's step from its k-point to the true top. The gap of 5.82 eV is HSE06's by our DFT code on r²SCAN's structure, plus the 0.02 eV by which relaxing widened it at the cell's k-point. These values leave out spin–orbit coupling, which hardly changes the ground state's gap.", "The study in r²SCAN has these doubts. At a charge of +2, but for the move of the valence-band top to HSE06's, holes are bound hardly more deeply than in the perfect crystal, if at all, and may lie on the host. So that charge isn't counted. With the Fermi level at the conduction-band bottom, Sc on Ta's site and a distant vacancy of Sc together cost 2.7 eV less, so there this vacancy may turn into such a pair. Whether a charge more positive than 0 is stable isn't known, since that turns on an energy that this method can't give. The hybrid started only from its structures, so a level beside a charge of +2 isn't settled here either.", "At a charge of +1 it was run only without spin, between two states that have spin. So a lower state there may have been missed, and the level that skips it isn't settled.", "With r²SCAN, VASP also relaxed the states that are stable or nearly so in a larger supercell, of 240 atoms whose images lie 15.4 Å apart, and corrected them likewise. That changed their energies by −0.06 eV at +3, +0.01 eV at +2, −0.01 eV at +1, −0.01 eV at 0, −0.03 eV at −1, +0.01 eV at −2, +0.04 eV at −3, +0.12 eV at −4 and +0.21 eV at −5. HSE06 wasn't run in that cell, and its energies at those charges are given the same changes.", "As the Fermi level rises through the gap, the defect's charge seems to go from +3 to +2, then 0, then −1, then −2, then −5. (+3/+2) isn't settled, and came out 0.93 eV above the valence-band top and 4.90 eV below the conduction-band bottom. (+2/0) isn't settled, and came out 1.20 eV above the valence-band top and 4.62 eV below the conduction-band bottom. It takes more than one electron at once (negative U), and there the charge +1 lies 0.49 eV higher. (0/−1) lies 2.23 eV above the valence-band top and 3.59 eV below the conduction-band bottom. (−1/−2) lies 2.46 eV above the valence-band top and 3.36 eV below the conduction-band bottom. (−2/−5) lies 2.72 eV above the valence-band top and 3.10 eV below the conduction-band bottom. It takes more than one electron at once (negative U), and there the charge −3 lies 0.33 eV higher and −4 lies 0.10 eV higher.", "Counting from the valence-band top, the study from r²SCAN's energies, in HSE06's gap of 5.80 eV on r²SCAN's structure, has (+3/+2) at 0.77 eV; (+2/0) at 1.12 eV; (0/−1) at 2.16 eV; (−1/−2) at 2.41 eV; (−2/−5) at 2.58 eV. Not all of that study's levels are settled.", "At a charge of −5, its 6 nearest O (at first 1.89 to 2.13 Å away) move about 0.25 Å outwards. At a charge of −2, with one unpaired electron and 71% of the atoms' spin on one O, one O atom nearby moves 1.8 Å, into the empty site, and then has 1 O at 1.32 Å. At a charge of −1, one O atom nearby moves 1.9 Å, into the empty site, and then has 2 O at 1.40 to 1.47 Å. At a charge of 0, with one unpaired electron and 95% of the atoms' spin on three O, one O atom nearby moves 2.1 Å, into the empty site, and then has 2 O at 1.31 to 1.35 Å. At a charge of +2, with three unpaired electrons and 79% of the atoms' spin on three O, one O atom nearby moves 1.7 Å, and then has 1 O at 1.21 Å, while one other O atom moves 1.4 Å, and 4 atoms have between them formed 2 O–O bonds of 1.21 to 1.32 Å.", "The defect's own relaxation in HSE06 gained 0.09 eV at +3, 0.19 eV at +2, 0.14 eV at +1, 0.10 eV at 0, 0.06 eV at −1, 0.06 eV at −2, 0.02 eV at −3, 0.03 eV at −4 and 0.03 eV at −5.", "The following capture's numbers are only for information, and aren't settled, since one of its two states isn't counted as stable. At a charge of −3 the defect can capture a hole from the valence-band top, which frees 3.06 eV. The atoms then rearrange, by 8.1 amu^½ Å in mass-weighted distance, and give 2.42 eV to phonons, so the emission peaks at 0.63 eV. Of that relaxation, 0.30 eV is the correction for the cell's size, mostly for the ions' polarisation beyond it. The motion and its forces are only those within the cell. An atom moves by 1.5 Å or more, so that distance is too long if a like site lies nearer. By the forces that set off that motion, the phonons' mean energy is 23 meV, and so the Huang–Rhys factor is 103. That makes the band 0.56 eV wide at half its height in the cold, and 0.86 eV at 300 K. The two states' parabolas cross 0.04 eV up, which is the classical barrier to capture without light. Any error in HSE06's gap passes into these energies. This capture is at the level (−2/−3), 3.06 eV above the valence-band top and 2.77 eV below the conduction-band bottom. That isn't among the levels above, since the state at a charge of −3 misses being stable by 0.33 eV where it comes nearest. In that state, with two unpaired electrons and 85% of the atoms' spin on two O, its 6 nearest O (at first 1.89 to 2.13 Å away) move about 0.2 Å outwards.", "At a charge of −3 or above, the vacancy's holes can bond the anions around it in many ways. So further starting structures brought those anions together, or moved one towards the empty site. The most promising new structures, if any, were also relaxed in r²SCAN, and count where it finds them clearly lower. A still lower one isn't ruled out. At a charge of −5 the correction for the cell's size is 2.9 eV. It takes the charge as a point, and hasn't been tested here at so high a charge, so what rests on that state is less sure than usual.", "In r²SCAN another spin lay about as low at a charge of +2. The hybrid wasn't run with that spin, so such a charge may be more stable than it seems here.", "The charge −1 is stable by only 0.11 eV, which is within this method's error, so it may not be stable at all. In such a compound of Ta, HSE06's gap may be too wide as well as too narrow, and the levels' depths err with it.", "The remaining notes are on the crystal's structure and ground state.", "Learned potentials relaxed some other structures of this formula and put them higher, and DFT didn't calculate them, so one may still be lower."]}, "run_times": {"this_property": ["Our DFT code, r²SCAN single point (12 atoms, 72 k-points): 14 s on 4 vCPUs (AMD EPYC 7R43).", "Our DFT code, HSE06 single point with band energies (12 atoms, 40 k-points, bands at 13 k-points): 68 s on 16 vCPUs (AMD EPYC).", "Our DFT code, r²SCAN single point with band energies (12 atoms, 144 k-points, bands at 4 k-points): 10 s on 4 vCPUs (AMD EPYC).", "Our DFT code, r²SCAN DFPT Γ-point phonons, permittivity and Born charges with their ground state (12 atoms, 72 k-points, further k-points of its own for the field's response): 18 s on 16 vCPUs (AMD EPYC).", "pydefect, finite-size charge corrections, 116 runs: 2 to 6 s each on 4 vCPUs, summing to 5.1 min.", "Its runs, timed or not, include those on the perfect crystal, and the semilocal search for the defect's structures."]}}